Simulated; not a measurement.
{"formula": "Ba2Cu3Au", "space_group": "Fmmm", "property": "electric field gradients and quadrupole couplings", "method": {"name": "r²SCAN", "program": "dft", "known_error": "These runs use's own PAW data, which differ from the ground state's."}, "notes": ["The gradients are for atoms at rest. Vzz is the tensor's principal value of largest size. A coupling is the size of eQVzz/h, for the isotope's tabulated quadrupole moment Q (Stone, IAEA, INDC(NDS)-0833, 2021). A site's number counts its element's sites in the structure's order.", "Spin–orbit coupling is left out, which can move the gradients at and beside Au. In our tests it moved some heavy elements' by next to nothing, and Bi's in Bi₂Se₃ by over half."], "structure": {"cell": {"a": 8.938, "b": 8.882, "c": 15.456}, "sites": [["Ba", "8f", 0.25, 0.25, 0.25], ["Ba", "8g", 0.249, 0, 0], ["Cu", "8i", 0, 0, 0.3393], ["Cu", "16m", 0, 0.2405, 0.4198], ["Au", "8i", 0, 0, 0.1672]], "relaxed_in": "r²SCAN", "starting_structure": "a calculated one from the Alexandria database"}, "values": {"sites": {"Ba1": {"Vzz_1e21_V_per_m2": -6.07, "asymmetry": 0.2, "isotope": "137Ba", "quadrupole_coupling_size_MHz": 34.6, "highest_NQR_line_MHz": 17.4}, "Ba2": {"Vzz_1e21_V_per_m2": -6.56, "asymmetry": 0.17, "isotope": "137Ba", "quadrupole_coupling_size_MHz": 37.4, "highest_NQR_line_MHz": 18.8}, "Cu1": {"Vzz_1e21_V_per_m2": 5.12, "asymmetry": 0.02, "isotope": "63Cu", "quadrupole_coupling_size_MHz": 27.2, "highest_NQR_line_MHz": 13.6}, "Cu2": {"Vzz_1e21_V_per_m2": 5.08, "asymmetry": 0.02, "isotope": "63Cu", "quadrupole_coupling_size_MHz": 27.0, "highest_NQR_line_MHz": 13.5}, "Au": {"Vzz_1e21_V_per_m2": 24.6, "asymmetry": 0.05, "Vzz_axis": "along a", "isotope": "197Au", "quadrupole_coupling_size_MHz": 325, "highest_NQR_line_MHz": 163}}}, "ground_state": {"method": "r²SCAN", "program": "dft", "energy_above_hull_meV_per_atom": 53, "magnetic_order": "none"}, "notes_on_the_results": {"notes": ["By Löwdin's projections in the DFT code, Au's d orbitals hold 9.73 electrons, and dxy + dx²−y² − (dxz + dyz)/2 − dz² is 0.00, with z along the axis of Vzz. These counts move charge from anions to cations, so they compare only between sites with like neighbours, and to about 0.03 electron. A positive imbalance makes Vzz more positive, but uneven p orbitals, which aren't counted, often outweigh it.", "The gradient at Au is less sure than the known error says. Those of linear gold(I) were 11 to 38% too small, and those of square-planar gold(III) up to 1.9 mm/s off, most of all where the measured one is near zero.", "At Ba1, Ba2, Cu1 and Cu2, a coarser mesh of k-points may change the gradient by up to a quarter, or by 0.04 × 10²¹ V/m² where it is small."]}, "run_times": {"this_property": ["r²SCAN single point with electric field gradients (12 atoms, 600 k-points): 1.8 min on 4 vCPUs (Intel Xeon).", "r²SCAN single point with electric field gradients on a coarser k-mesh as a check (12 atoms, 288 k-points): 52 s on 4 vCPUs (Intel Xeon).", "r²SCAN single point (12 atoms, 288 k-points): 32 s on 16 vCPUs (Intel Xeon).", "Together these used 19 vCPU-minutes."]}}